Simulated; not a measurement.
{"formula": "Cr2IrAl2B2", "space_group": "Cmmm", "property": "relaxed structure and formation energy", "method": {"name": "r²SCAN", "program": "dft", "known_error": "On magnetic metals in our tests, it missed measured formation enthalpies by 0.08 eV per atom and volumes by 2% on average. Its competing phases and elements may have used any of our builds. Put on one zero, their energies agreed within 0.13 meV per atom in nine of ten, but about one magnetic run in fifty ended in another state."}, "notes": ["A learned potential took the relaxation's first steps, and DFT finished it. No distortion of lower symmetry was looked for, except any that an order of spins or orbitals brings, so the crystal may be unstable against one.", "The values with spin–orbit coupling rest on a further run, with no atom moved and the spins started along c. All the others leave it out.", "The hull is built from a list of measured and predicted phases of these elements, in the same method. Most of those were relaxed by a learned potential and then loosely by DFT, which in a few left the potential's cell as it was.", "In our tests the cohesive energies of 22 transition metals missed by 0.4 eV per atom on average, and a compound carries its elements' errors in proportion.", "The states at the Fermi level are averaged over about 0.1 eV.", "Our list of phases has no other structure of this formula, so none was compared.", "r²SCAN puts the magnetic metals Cr, Fe and Co too low in energy beside many of their compounds, so one that has been made can seem unstable, most of all where that element is among its competing phases. In our tests, the formation energies of CoSb, Co₂P, Zr₂Co, HfCo₂, FeGe, FeSi and Cr₃Si lay about 0.1 to 0.2 eV per atom above measured ones, but those of Pt's alloys with Cr or Fe (CrPt₃, FePt, FePt₃ and Fe₃Pt) lay about as far below."], "caution": "Some of these results are doubtful; see the notes after them.", "structure": {"cell": {"a": 2.935, "b": 16.908, "c": 2.955}, "sites": [["Cr", "4i", 0, 0.1841, 0], ["Ir", "2a", 0, 0, 0], ["Al", "4j", 0, 0.4113, 0.5], ["B", "4j", 0, 0.2789, 0.5]], "relaxed_in": "r²SCAN", "before_relaxation": {"source": "a calculated one, made by putting other elements into a structure from the Materials Project or the Crystallography Open Database and relaxing it with the learned potential PET-OMat", "space_group": "Cmmm", "cell": {"a": 2.94, "b": 17.011, "c": 2.986}, "sites": [["Cr", "4i", 0, 0.1847, 0], ["Ir", "2a", 0, 0, 0], ["Al", "4j", 0, 0.4105, 0.5], ["B", "4j", 0, 0.2786, 0.5]]}}, "values": {"formation_energy_eV_per_atom": -0.596, "energy_above_hull_meV_per_atom": 24, "cohesive_energy_eV_per_atom": 5.4, "band_gap_eV": 0.0, "states_at_fermi_level_per_eV_per_atom": 0.27, "unenhanced_sommerfeld_coefficient_mJ_per_K2_per_mol_of_atoms": 0.64, "density_g_per_cm3": 8.42, "volume_Å3_per_atom": 10.47, "magnetic_order": "ferromagnetic", "kind_of_order_is_decided_in_this_method": false, "net_moment_μB_per_formula_unit": 0.81, "formation_energy_with_spin_orbit_eV_per_atom": -0.588, "band_gap_with_spin_orbit_eV": 0.0, "states_at_fermi_level_with_spin_orbit_per_eV_per_atom": 0.27, "dimensions_of_bonding": 3, "is_polar": false, "nearest_neighbours_Å": {"B–B": 1.76, "Cr–B": 2.17, "Al–B": 2.24, "Ir–Al": 2.57}, "neighbours": {"Cr": "6 B (4 at 2.17 and 2 at 2.18 Å), 4 Al at 2.63 Å and 6 Cr (2 at 2.67, 2 at 2.94 and 2 at 2.95 Å)", "Ir": "8 Al at 2.57 Å and 4 Ir (2 at 2.94 and 2 at 2.95 Å)", "Al": "1 B at 2.24 Å, 4 Ir at 2.57 Å and 4 Cr at 2.63 Å", "B": "2 B at 1.76 Å (113° apart), 6 Cr (4 at 2.17 and 2 at 2.18 Å) and 1 Al at 2.24 Å"}, "shortest_distances_of_other_pairs_Å": {"Al–Al": 2.94, "Cr–Ir": 3.11}, "lowest_mixture_of_other_formulas": [{"formula": "CrB", "space_group": "I4_1/amd", "share_of_atoms": 0.571, "formation_energy_eV_per_atom": -0.424, "structure_is_from": "the Materials Project"}, {"formula": "IrAl2", "space_group": "Cmcm", "share_of_atoms": 0.429, "formation_energy_eV_per_atom": -0.881, "structure_is_by_analogy": true}], "energy_above_that_mixture_meV_per_atom": 24}, "notes_on_the_results": {"notes": ["The formation energy is relative to antiferromagnetic bcc Cr, fcc Ir, fcc Al and α-rhombohedral B.", "The magnetic order is undecided, since the lowest states are too close to rank with confidence. DFT often gives a metal weak moments that the real one lacks, so this one's may not be real.", "Its electrons could fill whole bands, but these overlap the next by at least 1.43 eV."]}, "run_times": {"relaxation_and_ground_state": ["r²SCAN single point, 2 runs (7 atoms, spin-polarised): 8 s (120 k-points) and 70 s (1,440 k-points) on 4 vCPUs.", "r²SCAN single point (7 atoms, 1,512 k-points, spin-polarised): 12 s on 16 vCPUs (Intel Xeon 6975P-C).", "r²SCAN relaxation (7 atoms, 640 k-points, spin-polarised, 6 steps): 6 s on 16 vCPUs (AMD EPYC 9R45).", "r²SCAN relaxation (7 atoms, 1,512 k-points, spin-polarised, 4 steps): 4 s on one H100 GPU.", "r²SCAN single point, 8 runs (7 atoms, light settings): from 11 s (630 k-points, spin-polarised) to 24 s (720 k-points, spin-polarised) on 4 vCPUs, summing to 2.1 min.", "r²SCAN single point, 8 runs (14 atoms, spin-polarised): from 8 s (320 k-points, light settings) to 24 s (630 k-points) on 16 vCPUs, summing to 2.2 min.", "r²SCAN single point (7 atoms, 630 k-points, spin-polarised, light settings): 2.6 min on 4 vCPUs (Intel Xeon).", "r²SCAN single point, 7 runs (14 atoms, spin-polarised, light settings): from 17 s to 37 s (both of those: 400 k-points) on 16 vCPUs (AMD EPYC), summing to 3.0 min.", "r²SCAN relaxation, 6 runs (14 atoms, spin-polarised): from 27 s (240 k-points, 7 steps) to 55 s (648 k-points, 3 steps) on 16 vCPUs (AMD EPYC), summing to 4.0 min.", "r²SCAN single point with band energies (7 atoms, 1,440 k-points, bands at 490 k-points, spin-polarised): 51 s on 4 vCPUs (Intel Xeon Platinum 8259CL).", "r²SCAN single point with density of states (7 atoms, 240 k-points, 1,920-point k-mesh for the density of states, spin-polarised): 3 s on one H100 GPU.", "r²SCAN+SOC single point with density of states (7 atoms, 240 k-points, 1,920-point k-mesh for the density of states): 7 s on one H100 GPU.", "Together these used 3.0 vCPU-hours and 14 s of an H100."]}}